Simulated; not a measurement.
{"property": "core-level binding energies and their shifts (XPS)", "surface": "bare Ti(0001)", "species": "AcOH (acetic acid), after a reaction on the surface. It is split into C2H3O (bonded to the surface's Ti) and OH (bonded to the surface's Ti). Within the adsorbate 1 C–O bond opened.", "structure_from": "r²SCAN+rVV10 in our DFT code relaxed it, after a search with a learned potential. That search was for the whole adsorbate and met this product on the way, so other products may lie lower, and the barrier to it wasn't calculated. In that functional it lies at -6.10 eV from the clean slab and the free adsorbate.", "series": ["Core levels of the products of the adsorption of AcOH on the close-packed faces of bare metals, changing the metal"], "slab": "The slab was cut from the bulk crystal, with 4 atomic layers. The lowest 2 are held at the bulk's places. Here its cell has 64 Ti, 2 C, 2 O and 4 H in all, on 1.19 nm², which makes 0.84 of the added species per nm². This slab's lowest state is magnetic in r²SCAN+rVV10, and more weakly so in RPBE, which wasn't checked against a measurement.", "definition": "A binding energy is the energy that takes one electron out of that atom's core shell, with the other electrons relaxed and the nuclei held, as in the main line of an X-ray photoelectron spectrum (XPS). It counts from the Fermi level. For a shift from a gas, the clean face's work function is added. A shift is this line less the other, so that a positive one is a higher binding energy. Its initial-state part is the change in the depth of the shell's Kohn–Sham level without a hole, and its final-state part is the rest, which is negative where the hole is better screened. Satellites, multiplets and vibrations are left out.", "method": "Plane-wave PAW DFT in VASP 6.6.1, in r²SCAN, RPBE and PBEsol, all on that one structure, with a cutoff of 450 eV, real-space projectors, Gaussian smearing of 0.15 eV, a Γ-centred 3×3 mesh, and the Coulomb kernel cut off across the vacuum. The PAW files are Ti_sv, C, O and H. Each energy is the difference of two self-consistent total energies, with and without the hole (ΔSCF). The hole is spherical and has no spin, and the rest of the core is frozen. The runs have no spin. The electron goes to the Fermi level. Our own classical correction, for a charge and its mirror image with the calculated dipole, takes out the repulsion of the hole's periodic images. Charges are Bader's, from critic2, and count the hole's own. They're only a rough guide to a shift, since a hole makes its atom's basin swell, and the border between two atoms of one element moves easily. So a species' gain of Bader electrons overstates what the hole draws from the slab, most of all where its atom is bonded to the surface. A bond here is a distance within about 0.4 Å of the sum of two covalent radii.", "scale": "The calculation gives only differences, so each functional is made to match one measured line of each element, which no shift depends on: O 1s at 539.9 eV in H2O gas (as given by Ozaki et al., 2016); C 1s at 290.84 eV in CH4 gas (as given by Wang and Chong, 2025); Ti 2p3/2 at 453.8 eV from the Fermi level in titanium (as given by the X-Ray Data Booklet).", "known_errors": "Our lab check was on faces of metals, clean and with atoms or small molecules. r²SCAN missed 19 measured shifts of the substrate's own top atoms by 0.07 eV on average, or 20% of their mean size (RPBE by 0.06 eV and PBEsol by 0.06 eV), and by 0.1 at most, and had the right sign in 15 of the 15 of 0.2 eV or more. It missed 34 binding energies by 0.20 eV on average, or 0.05% (RPBE by 0.26 eV and PBEsol by 0.27 eV), and by 0.7 at most. In a change of those from one species or surface to another it missed by 0.29 eV, or 23% of the changes' mean size. That met our own marks. It had no case like this one, with such a species on this sort of substrate, so these values' errors may be larger. On the molecules by which we chose the PAW files, r²SCAN's shifts differed on average from those of all-electron PySCF, whose whole core relaxes, by 0.03 eV for O (2%; 8 molecules; 0.05 eV in the final-state part alone), 0.05 eV for C (1%; 10 molecules; 0.03 eV in the final-state part alone) and 0.09 eV for Ti (3%; 3 molecules; 0.10 eV in the final-state part alone). In tests on Al, Cu or Ru, a line moved by 0.02 eV on average and 0.07 at most with the holes twice as far apart, at the same coverage (6 holes, in PBEsol); by 0.01 eV on average and 0.02 at most with a finer k-mesh (6 holes, in PBEsol); by 0.04 eV on average and 0.14 at most with a cutoff of 600 eV and exact projectors (6 holes, in r²SCAN). At the top of a tall species the holes' distance moved one by 0.11 eV. No thicker slab of a metal was tested. No shift of a surface species from a free molecule was checked against measurements, and such a one also has the error of the face's vacuum level. The lines are for this coverage, and include the field of the species in the other cells. In three PBEsol tests outside metals, a quarter of the coverage moved a line by 0.14 to 0.37 eV, or 14 to 27% of the species' change to the vacuum level. A line also depends on its structure: bonds 0.02 Å shorter moved one molecule's Hf 4f by 0.22 eV.", "substrate": {"about": "Its own lines are of a hole in a supercell of 96 atoms of the bulk crystal, at the slab's calculated lattice. The scales' crystals have lattices of their own, so even a pure metal's line can differ a little from the one that sets its scale.", "binding_energy_eV": {"Ti 2p3/2": {"r²SCAN": 453.73, "RPBE": 453.73, "PBEsol": 453.73}}, "clean_face's_work_function_eV": {"r²SCAN": 4.56, "RPBE": 4.31, "PBEsol": 4.49}, "work_function_with_the_species_in_r²SCAN_eV": 3.88}, "lines": [{"line": "O 1s", "atom": "O1", "which_is": "O in OH, bonded to H, and to 3 Ti of the surface", "atoms_like_it_with_itself": 1, "bond_lengths_ang": {"H": [0.96], "surface Ti": [2.07, 2.08, 2.12]}, "height_over_the_clean_face's_outermost_heavy_atom_ang": 1.3, "binding_energy_eV": {"r²SCAN": 532.82, "RPBE": 532.71, "PBEsol": 532.84}, "shifts": [{"from": "free AcOH's O bonded to H and C", "eV": {"r²SCAN": -2.75, "RPBE": -2.99, "PBEsol": -2.81}, "initial-state_part_in_r²SCAN_eV": 0.87, "final-state_part_in_r²SCAN_eV": -3.62}], "in_r²SCAN": {"bader_charge_without_and_with_the_hole_e": [-1.42, -0.98], "species'_gain_of_bader_electrons_with_the_hole": 0.44, "correction_for_the_hole's_images_already_included_eV": 0.0}}, {"line": "C 1s", "atom": "C2", "which_is": "C in C2H3O, bonded to O and C, and to 3 Ti of the surface", "atoms_like_it_with_itself": 1, "bond_lengths_ang": {"O": [1.41], "C": [1.51], "surface Ti": [2.15, 2.19, 2.22]}, "height_over_the_clean_face's_outermost_heavy_atom_ang": 1.4, "binding_energy_eV": {"r²SCAN": 284.36, "RPBE": 284.42, "PBEsol": 284.64}, "shifts": [{"from": "free AcOH's C bonded to 2 O and C", "eV": {"r²SCAN": -6.34, "RPBE": -6.23, "PBEsol": -6.03}, "initial-state_part_in_r²SCAN_eV": -1.7, "final-state_part_in_r²SCAN_eV": -4.64}], "in_r²SCAN": {"bader_charge_without_and_with_the_hole_e": [-0.33, -0.79], "species'_gain_of_bader_electrons_with_the_hole": 0.78, "correction_for_the_hole's_images_already_included_eV": 0.0}}, {"line": "O 1s", "atom": "O3", "which_is": "O in C2H3O, bonded to C, and to 3 Ti of the surface", "atoms_like_it_with_itself": 1, "bond_lengths_ang": {"C": [1.41], "surface Ti": [2.01, 2.11, 2.12]}, "height_over_the_clean_face's_outermost_heavy_atom_ang": 1.3, "binding_energy_eV": {"r²SCAN": 532.2, "RPBE": 532.19, "PBEsol": 532.38}, "shifts": [{"from": "free AcOH's O bonded to C", "eV": {"RPBE": -1.6, "PBEsol": -1.39}, "initial-state_part_in_r²SCAN_eV": 2.59, "final-state_part_in_r²SCAN_eV": -4.02}], "in_r²SCAN": {"bader_charge_without_and_with_the_hole_e": [-1.27, -0.8], "species'_gain_of_bader_electrons_with_the_hole": 0.61, "correction_for_the_hole's_images_already_included_eV": 0.0}}, {"line": "C 1s", "atom": "C4", "which_is": "C in C2H3O, bonded to 3 H and C", "atoms_like_it_with_itself": 1, "bond_lengths_ang": {"H": [1.1, 1.1, 1.1], "C": [1.51]}, "height_over_the_clean_face's_outermost_heavy_atom_ang": 2.9, "binding_energy_eV": {"r²SCAN": 285.02, "RPBE": 285.05, "PBEsol": 285.03}, "shifts": [{"from": "free AcOH's C bonded to 3 H and C", "eV": {"r²SCAN": -2.0, "RPBE": -2.14, "PBEsol": -2.04}, "initial-state_part_in_r²SCAN_eV": 0.71, "final-state_part_in_r²SCAN_eV": -2.71}], "in_r²SCAN": {"bader_charge_without_and_with_the_hole_e": [-0.05, -1.09], "species'_gain_of_bader_electrons_with_the_hole": 0.56, "correction_for_the_hole's_images_already_included_eV": -0.03}}, {"line": "Ti 2p3/2", "atom": "Ti5", "which_is": "surface Ti bonded to 9 Ti, and to O and C of the species", "atoms_like_it_with_itself": 3, "bond_lengths_ang": {"Ti": "2.77 to 3.04", "species O": [2.11], "species C": [2.22]}, "height_over_the_clean_face's_outermost_heavy_atom_ang": 0.0, "binding_energy_eV": {"r²SCAN": 453.71, "RPBE": 453.74, "PBEsol": 453.73}, "shifts": [{"from": "the substrate's own line", "eV": {"r²SCAN": -0.02, "RPBE": 0.0, "PBEsol": 0.0}, "initial-state_part_in_r²SCAN_eV": 0.06, "final-state_part_in_r²SCAN_eV": -0.08}], "in_r²SCAN": {"bader_charge_without_and_with_the_hole_e": [0.48, -0.3], "range_of_the_like_atoms'_initial-state_shifts_from_this_one_eV": [-0.04, 0.25], "correction_for_the_hole's_images_already_included_eV": 0.0}}, {"line": "Ti 2p3/2", "atom": "Ti6", "which_is": "surface Ti bonded to 9 Ti, and to O of the species", "atoms_like_it_with_itself": 3, "bond_lengths_ang": {"Ti": "2.77 to 2.99", "species O": [2.08]}, "height_over_the_clean_face's_outermost_heavy_atom_ang": 0.0, "binding_energy_eV": {"r²SCAN": 453.81, "RPBE": 453.82, "PBEsol": 453.82}, "shifts": [{"from": "the substrate's own line", "eV": {"r²SCAN": 0.09, "RPBE": 0.09, "PBEsol": 0.09}, "initial-state_part_in_r²SCAN_eV": 0.23, "final-state_part_in_r²SCAN_eV": -0.14}], "in_r²SCAN": {"bader_charge_without_and_with_the_hole_e": [0.1, -0.53], "range_of_the_like_atoms'_initial-state_shifts_from_this_one_eV": [-0.02, 0.08], "correction_for_the_hole's_images_already_included_eV": 0.0}}], "agreement_of_the_functionals": {"shifts_whose_sign_they_agree_on": 4, "shifts_whose_sign_they_disagree_on": 0, "other_shifts_within_0.1_eV_of_zero_in_one_or_more": 2, "their_mean_span": "0.15 eV, or 7% of the shifts' mean size"}, "clean_face's_top_atoms'_binding_energies_in_r²SCAN_eV": ["Ti bonded to 9 Ti, 0.0 Å deep: 453.67", "Ti bonded to 12 Ti, 2.2 Å deep: 453.67"], "structure": {"about": "In Å, with z along the outward normal. The atoms with lines are numbered, and the rest of the species and the slab's nearest atoms follow.", "cell_ang": [[11.71, 0.0, 0.0], [-5.855, 10.141, 0.0], [0.0, 0.0, 21.0]], "atoms": ["O1 0.00 0.00 0.00", "C2 1.58 -2.71 0.17", "O3 2.80 -3.40 0.02", "C4 1.21 -2.53 1.63", "Ti5 2.96 -1.75 -1.28", "Ti6 1.43 0.83 -1.26", "H 1.91 -1.86 2.14", "H 1.22 -3.49 2.15", "H 0.20 -2.13 1.73", "H 0.05 0.07 0.96", "Ti 4.20 -4.24 -1.14", "Ti -1.50 0.72 -1.23", "Ti 1.40 -4.35 -1.26", "Ti 0.12 -1.80 -1.12", "Ti -0.08 1.65 -3.43", "Ti 4.37 -0.88 -3.50", "Ti 2.89 1.63 -3.47", "Ti 1.41 -0.89 -3.44", "Ti 2.87 -3.45 -3.49", "Ti 2.87 3.32 -1.25", "Ti 4.35 0.80 -1.29", "Ti 5.87 -1.73 -1.33", "Ti -0.07 3.41 -1.32"]}, "run_times": ["the ground state of a slab in VASP, in PBEsol and then RPBE and then r²SCAN (72 atoms): 2,522 s on 16 vCPUs (AMD EPYC).", "a core hole of a slab in VASP, in PBEsol and then RPBE and then r²SCAN, 6 runs (72 atoms): 3,442 to 4,902 s each on 16 vCPUs (Intel Xeon)."]}